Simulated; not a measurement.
{"formula": "Y4RhPd3", "space_group": "Pmm2", "property": "surface energy and work function", "of": {"face": "(0 1 1)", "terminations": ["Y, with Pd at 0.20 Å and Rh at 0.91 Å beneath it as cut", "Y, with Pd at 0.22 Å, Pd at 0.92 Å, Y at 1.17 Å and Y at 2.07 Å beneath it as cut"]}, "method": {"name": "r²SCAN on a slab", "program": "dft", "known_error": "In our r²SCAN tests, work functions were 0.2 eV too low on average and up to 0.7 (37 faces of 16 crystals), and five elements' mean surface energies within 21% of measurement; compounds' are untested."}, "notes": ["The surface stress is rough: in our test on one face of a metal, it went from 0.8 to 1.9 N/m with the mesh and the thickness.", "The slab's two sides differ, so its energy and stress are their means, and any pair of numbers is in the order of the terminations.", "The slab is bare and stoichiometric. A learned potential (PET-OMat) chose its cut and starting positions, from which r²SCAN relaxed it, with its middle held. A reconstruction may have been missed, and no other thickness was tried."], "values": {"mean_surface_energy_J_per_m2": 1.43, "work_function_eV": [3.38, 3.42], "mean_tensile_surface_stress_averaged_over_directions_N_per_m": 0.3, "outer_atoms_move_out_from_slab_middle_A": [{"Y": -0.16}, {"Y": -0.32}]}, "structure": {"cell": {"a": 3.719, "b": 4.504, "c": 10.491}, "sites": [["Y", "1a", 0, 0, 0], ["Y", "1b", 0, 0.5, 0.2819], ["Y", "1c", 0.5, 0, 0.5136], ["Y", "1d", 0.5, 0.5, 0.7818], ["Rh", "1a", 0, 0, 0.7348], ["Pd", "1b", 0, 0.5, 0.5586], ["Pd", "1c", 0.5, 0, 0.2296], ["Pd", "1d", 0.5, 0.5, 0.0615]], "relaxed_in": "r²SCAN", "starting_structure": "a calculated one from the Alexandria database", "slab": {"atoms": 24, "thickness_A": 12.4, "surface_cell": {"a": 3.72, "b": 11.42, "gamma": 90.0}}}, "ground_state": {"method": "r²SCAN", "program": "dft", "energy_above_hull_meV_per_atom": 11, "magnetic_order": "none"}, "notes_on_the_results": {"notes": ["The cut breaks 18.8 Y–Pd (2.93 to 2.99 Å), 4.7 Y–Rh (2.96 Å), 2.4 Pd–Pd (2.86 Å), 2.4 Rh–Pd (2.91 Å) and 2.4 Y–Y (3.60 Å) bonds per nm², for the two new faces together.", "Another cut of this face gives 1.47 J/m², as the mean of its two sides."]}, "run_times": {"this_property": ["The learned potential PET-OMat, first guess at the structure, which DFT may not use (8 atoms): 10 s on 4 vCPUs (Intel Xeon).", "The learned potential PET-OMat, screening and relaxations of candidate slabs, 3 runs (at most 112 atoms): from 27 s (1 face) to 2.4 min (13 faces) on 16 vCPUs (Intel Xeon), summing to 3.6 min.", "r²SCAN relaxation in a fixed cell, 4 runs (cell with vacuum): from 42 s (16 atoms, 80 k-points, 4 steps) to 2.5 min (48 atoms, 20 k-points, 5 steps) on 16 vCPUs, summing to 5.9 min.", "r²SCAN single point, 8 runs: from 29 s (8 atoms, 1,260 k-points) to 4.3 min (48 atoms, 45 k-points, cell with vacuum) on 16 vCPUs (Intel Xeon), summing to 11 min.", "Together these used 5.4 vCPU-hours.", "These runs were for 4 cuts of its faces together."]}}